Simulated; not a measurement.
{"formula": "CaIn2Sb2", "space_group": "R-3m", "property": "optical response and colour of a metal", "method": {"name": "r²SCAN+rVV10", "program": "dft", "known_error": "In our tests on 21 metals, its reflectance near 633 nm missed the measured one by 4 percentage points in the median, but by 19 to 28 in copper, TiN and AuAl₂, and in an earlier test by 38 in VN."}, "notes": ["The spectrum is that of independent particles, without local fields or spin–orbit coupling. The free electrons' damping isn't calculated, but taken as 0.1 eV. The transitions between bands are smeared by 0.1 eV, and their lifetimes, which would smooth peaks and dips, are left out.", "A reflectance is a flat surface's at normal incidence, and the colour is that of its mirror reflection in daylight. They and ε are means over polarisations. The film is free-standing and has that mean ε, and the sunlight is AM1.5G. The sphere is far smaller than the wavelength, and a value for a range is a mean over photon energy."], "caution": "Some of these results are doubtful; see the notes after them.", "values": {"unscreened_plasma_energy_of_free_electrons_eV": null, "polarisation_of_plasmon_and_onset": "none, as they are those of the mean ε", "lowest_plasmon_eV": null, "interband_onset_eV": 0.9, "reflectance_percent": {"450 nm": 47, "550 nm": 46, "633 nm": 43, "650 nm": 43}, "permittivity_at_633_nm": {"ε1": 19, "ε2": 9.6}, "interband_ε2": {"0.5 eV": 0.02, "0.75 eV": 0.3, "1 eV": 1.6, "1.25 eV": 2.4, "1.5 eV": 4.6, "2 eV": 9.9, "3 eV": 22, "5 eV": 7.4}, "colour_CIELAB": {"L*": 73, "a*": -3, "b*": -2, "C*": 3}, "sunlight_absorbed_by_an_opaque_piece_percent": 58, "daylight_through_a_10_nm_film_percent": 27, "width_of_hyperbolic_range_eV": 0.0, "absorption_of_a_small_sphere_in_water_um2_per_um3": {"400 to 700 nm": 6.8, "700 to 1350 nm": 1.1}, "mean_interband_ε2_from_800_to_2500_nm": 1.7}, "structure": {"cell": {"a": 4.471, "c": 27.507}, "sites": [["Ca", "3a", 0, 0, 0], ["In", "6c", 0, 0, 0.4495], ["Sb", "6c", 0, 0, 0.263]], "relaxed_in": "r²SCAN+rVV10", "starting_structure": "a calculated one from the Alexandria database"}, "ground_state": {"method": "r²SCAN+rVV10", "program": "dft", "energy_above_hull_meV_per_atom": 0, "magnetic_order": "none"}, "notes_on_the_results": {"notes": ["In this method it is a semimetal, whose few free carriers depend on how the Fermi level is smeared. Their plasma energy comes out about 1.0 eV (0.8 across c and 1.2 along c), which is too rough to count as a value, and the plasmon gets none either.", "Up to 8 eV, the mean ε₂ of the transitions between bands has a local peak of 25 at 3.2 eV. It first reaches 1 at 0.90 eV.", "At 633 nm, depending on the polarisation, it reflects 42% across c and 46% along c, a contrast of 4 points.", "The absorption of a small sphere of it in water has no strong, clear peak between 0.5 and 5 eV, but rises to 60 μm² per μm³ by 5 eV. The sphere's plasmon needs ε₁ near −3.5 and a small ε₂.", "From 3.38 eV to 3.73 eV, ε₁ is negative for one polarisation and positive for another. But to count as hyperbolic it has to be larger in size than ε₂ in both, and no such range is 0.05 eV wide. Within that stretch it comes nearest at 3.53 eV, where ε is −2.4 + 23i across c and 1.6 + 15i along c."]}, "run_times": {"this_property": ["r²SCAN+rVV10 single point with independent-particle optics (5 atoms, 400 k-points, 49 empty bands, k·p interpolation between the k-points): 13 min on 4 vCPUs (AMD EPYC)."]}}